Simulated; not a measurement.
{"formula": "YZrAl2", "space_group": "Pmmm", "property": "relaxed structure and formation energy", "method": {"name": "r²SCAN", "program": "dft", "known_error": "On alloys and other crystals with few anions or none in our tests, it missed measured formation enthalpies by 0.05 eV per atom and volumes by 1.5% on average. Its competing phases and elements may have used any of our builds. Put on one zero, their energies agreed within 0.13 meV per atom in nine of ten, but about one magnetic run in fifty ended in another state."}, "notes": ["A learned potential took the relaxation's first steps, and DFT finished it. No distortion of lower symmetry was looked for, except any that an order of spins or orbitals brings, so the crystal may be unstable against one.", "The hull is built from a list of measured and predicted phases of these elements, in the same method. Most of those were relaxed by a learned potential and then loosely by DFT, which in a few left the potential's cell as it was.", "In our tests the cohesive energies of 22 transition metals missed by 0.4 eV per atom on average, and a compound carries its elements' errors in proportion.", "The states at the Fermi level are averaged over about 0.1 eV.", "The formation energy is relative to hcp Y (ferromagnetic in r²SCAN, unlike the real metal; the moments lower that metal by about 40 meV per Y atom), ω-Zr (lower in r²SCAN than its usual form) and fcc Al.", "Our list of phases has no other structure of this formula, so none was compared."], "caution": "Some of these results are doubtful; see the notes after them.", "structure": {"cell": {"a": 3.157, "b": 4.129, "c": 6.515}, "sites": [["Y", "1a", 0, 0, 0], ["Zr", "1c", 0, 0, 0.5], ["Al", "2t", 0.5, 0.5, 0.2803]], "relaxed_in": "r²SCAN", "before_relaxation": {"source": "a calculated one from the Alexandria database", "space_group": "Pmmm", "cell": {"a": 3.234, "b": 4.077, "c": 6.478}, "sites": [["Y", "1a", 0, 0, 0], ["Zr", "1c", 0, 0, 0.5], ["Al", "2t", 0.5, 0.5, 0.2799]]}}, "values": {"formation_energy_eV_per_atom": -0.42, "energy_above_hull_meV_per_atom": 93, "cohesive_energy_eV_per_atom": 4.67, "band_gap_eV": 0.0, "states_at_fermi_level_per_eV_per_atom": 0.6, "unenhanced_sommerfeld_coefficient_mJ_per_K2_per_mol_of_atoms": 1.41, "density_g_per_cm3": 4.58, "volume_Å3_per_atom": 21.23, "magnetic_order": "antiferromagnetic", "kind_of_order_is_decided_in_this_method": false, "net_moment_μB_per_formula_unit": 0.0, "dimensions_of_bonding": 3, "is_polar": false, "nearest_neighbours_Å": {"Al–Al": 2.86, "Zr–Al": 2.97, "Y–Y": 3.16}, "neighbours": {"Y": "2 Y at 3.16 Å, 8 Al at 3.18 Å and 2 Zr at 3.26 Å [cuboctahedron]", "Zr": "8 Al at 2.97 Å, 2 Zr at 3.16 Å and 2 Y at 3.26 Å [cuboctahedron]", "Al": "3 Al (1 at 2.86 and 2 at 3.16 Å), 4 Zr at 2.97 Å and 4 Y at 3.18 Å"}, "lowest_mixture_of_other_formulas": [{"formula": "Zr4Al3", "space_group": "P6/mmm", "share_of_atoms": 0.438, "formation_energy_eV_per_atom": -0.512, "structure_is_from": "the Materials Project"}, {"formula": "YAl", "space_group": "Pbcm", "share_of_atoms": 0.375, "formation_energy_eV_per_atom": -0.479, "structure_is_by_analogy": true}, {"formula": "YAl2", "space_group": "Fd-3m", "share_of_atoms": 0.188, "formation_energy_eV_per_atom": -0.581, "structure_is_from": "the Materials Project"}], "energy_above_that_mixture_meV_per_atom": 93}, "notes_on_the_results": {"notes": ["The magnetic order is undecided, since the lowest states are too close to rank with confidence. DFT often gives a metal weak moments that the real one lacks, so this one's may not be real."]}, "run_times": {"relaxation_and_ground_state": ["The learned potential PET-MAD, first guess at the structure, which DFT may not use (4 atoms): 11 s on 4 vCPUs (AMD EPYC).", "r²SCAN single point, 13 runs: from 6 s (4 atoms, 108 k-points, spin-polarised) to 19 s (8 atoms, 180 k-points, spin-polarised, light settings) on 4 vCPUs (AMD EPYC), summing to 2.3 min.", "r²SCAN single point, 2 runs (spin-polarised): 11 s (16 atoms, 90 k-points, light settings) and 17 s (8 atoms, 1,260 k-points) on 16 vCPUs (AMD EPYC).", "r²SCAN relaxation, 3 runs (spin-polarised): from 12 s (4 atoms, 448 k-points, 9 steps) to 36 s (4 atoms, 2,520 k-points, 6 steps) on 16 vCPUs, summing to 81 s.", "r²SCAN single point with band energies (8 atoms, 1,260 k-points, bands at 244 k-points, spin-polarised): 17 s on 16 vCPUs (AMD EPYC).", "Together these used 44 vCPU-minutes."]}}